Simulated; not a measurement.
{"formula": "BaGe", "space_group": "I4_1/amd", "property": "orbital make-up of the electronic states", "method": {"name": "r²SCAN, with Löwdin's projections of the states", "program": "our DFT code", "known_error": "In our tests on 61 crystals, our DFT code and VASP agreed within 0.05 eV on a centre and 1 point on a share nine times in ten, but another choice of orbitals often changes a share by 10 to 60% of itself, and typically moves a centre by 0.1 eV, or by 0.3 for an early metal's d and 0.7 for a metal's p."}, "notes": ["Our DFT code projects the states on free atoms' orbitals, made orthogonal by Löwdin's method, and our own script averages over energy, so counts and shares are approximate.", "A shell's centre is the mean energy of the middle 80% of its filled states, over all its element's atoms, and its marks are the means around their 10% and 90% points. Its count includes its share of the bonds, so a formally empty shell has one too.", "Energies are from the Fermi level, and states are counted down to −17 eV. A shell may have gaps between its marks, so its centre is a mean and needn't be a level. Weight in a distant band can pull a mark far out, and the centre too.", "Densities of states are of both spins, and are converged to about 5%, except beside narrow peaks and in dips. Those at the Fermi level are averaged over about 0.1 eV, so beside a steep edge they take in its tail.", "The rest of the states lies in shells that aren't named, such as most elements' outer s, or in no orbital, as between the atoms. Most metals' empty p shells aren't projected on, so their neighbours' counts and shares take in part of that weight.", "The empty d shell of Ba is projected on for the shares, and not for the counts.", "The d shell of Ba is wide enough to take in part of the neighbours' states, so its weight at the Fermi level can be too high.", "These states are calculated without spin–orbit coupling, which would split Ba 5p."], "structure": {"origin_choice": 2, "cell": {"a": 4.703, "c": 24.327}, "sites": [["Ba", "8e", 0, 0.25, 0.0683], ["Ge", "8e", 0, 0.25, 0.2192]], "relaxed_in": "r²SCAN", "starting_structure": "a calculated one from the Alexandria database"}, "values": {"filled_shells": {"Ba 5p": {"electrons_per_atom": 6.0, "centre_eV": -13.97, "lower_mark_eV": -14.3, "upper_mark_eV": -13.5}, "Ge 4s": {"electrons_per_atom": 1.7, "centre_eV": -7.86, "lower_mark_eV": -9.5, "upper_mark_eV": -5.3}, "Ge 4p": {"electrons_per_atom": 3.5, "centre_eV": -1.74, "lower_mark_eV": -5.8, "upper_mark_eV": -0.7}}, "states_at_the_fermi_level_per_eV_per_atom": 0.22, "mean_states_per_eV_per_atom_in_ranges_from_the_fermi_level": {"−1.5 to 0 eV": 0.7, "−0.3 to 0 eV": 0.22, "0 to 0.3 eV": 0.21, "0 to 1.5 eV": 0.71}, "shares_at_the_fermi_level_percent": {"Ge 4p": 47, "Ba 5d": 37, "Ge 4s": 8, "the rest": 8}, "states_at_the_fermi_level_per_eV_per_atom_of_its_element": {"Ba 5d": 0.16, "Ge 4s": 0.034, "Ge 4p": 0.21}}, "ground_state": {"method": "r²SCAN", "program": "our DFT code", "energy_above_hull_meV_per_atom": 52, "magnetic_order": "none"}, "notes_on_the_results": {"notes": ["Within 1.5 eV of the Fermi level the density of states, per eV and atom and averaged over about 0.1 eV, is highest (1.25) at +0.60 eV. It stays above half of that from +0.43 to +1.38 eV. Within 1.5 eV of the Fermi level it is lowest (0.20) at +0.15 eV.", "The remaining notes are on the crystal's structure and ground state.", "The crystal lies 52 meV per atom above another structure of this formula, a measured one (COD 2311050) in space group Cmcm."]}, "run_times": {"this_property": ["Our DFT code, r²SCAN single point with density of states, 2 runs (8 atoms, 8×8×8 k-mesh, 14×14×14 k-mesh for the density of states): 54 to 56 s each on 16 vCPUs (Intel Xeon).", "Of these, the runs added for the analysis of the shells (methods run: r²SCAN) used 15 vCPU-minutes.", "Of these, the runs added for the analysis of the Fermi level (methods run: r²SCAN) used 14 vCPU-minutes.", "A calculation may also rest on runs that weren't added for it."]}}